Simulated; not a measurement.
{"formula": "Ni2FeTaO6", "space_group": "R3", "property": "electronic permittivity and Born charges", "method": {"name": "HSE06 perturbation theory, with the ions held, on the structure from r²SCAN+U (U = 2.4 eV on Ni and 2.5 eV on Fe), in its magnetic order", "program": "dft", "known_error": "In our tests of HSE06 on 15 magnetic insulators, beside four in which it gave no value or didn't finish, the electronic permittivity was typically 6% from the measured one, and no crystal's mean error was much over 10%, except in two compounds of Eu, whose values were 20 and 51% too high."}, "notes": ["The indices and the reflectance, at normal incidence, hold well below the gap and above the vibrations, and the polarisability is by Clausius and Mossotti's relation. A single permittivity is a mean over directions, and the single index and the reflectance follow from the mean electronic permittivity. The principal indices are listed lowest first, and the birefringence is their spread.", "Tensors have x along a and y in the plane of a and b, and a Born tensor is that of the atom at its site's listed position, with a row for each direction of the field. An element's sites are numbered in the structure's order.", "The structure's stability wasn't tested in HSE06.", "The values leave out spin–orbit coupling.", "The remaining notes are on the crystal's structure and ground state.", "In our tests on oxides, the gap in r²SCAN with a U missed measured ones by 0.5 eV on average, and was about as often too wide as too narrow.", "r²SCAN+U can choose the wrong magnetic order, or give one to a crystal that really has none."], "structure": {"cell": {"a": 5.096, "c": 13.963}, "sites": [["Ni", "3a", 0, 0, 0], ["Ni", "3a", 0, 0, 0.4995], ["Fe", "3a", 0, 0, 0.7064], ["Ta", "3a", 0, 0, 0.2026], ["O", "9b", 0.032, 0.347, 0.2675], ["O", "9b", 0.0367, 0.6797, 0.769]], "relaxed_in": "r²SCAN+U (U = 2.4 eV on Ni and 2.5 eV on Fe)", "starting_structure": "a calculated one from the Alexandria database"}, "values": {"electronic_permittivity": 5.01, "refractive_index": 2.24, "principal_refractive_indices": [2.199, 2.259, 2.259], "birefringence": 0.059, "reflectance_below_the_gap": 0.146, "electronic_polarisability_Å3_per_formula_unit": 14.3, "electronic_permittivity_tensor": [[5.1, 0, 0], [0, 5.1, 0], [0, 0, 4.84]], "born_charges_e": [{"site": "Ni1", "mean": 2.02, "tensor": [[1.97, 0.2, 0], [-0.2, 1.97, 0], [0, 0, 2.12]]}, {"site": "Ni2", "mean": 1.96, "tensor": [[2.08, -0.09, 0], [0.09, 2.08, 0], [0, 0, 1.73]]}, {"site": "Fe", "mean": 4.1, "tensor": [[4.2, -0.54, 0], [0.54, 4.2, 0], [0, 0, 3.89]]}, {"site": "Ta", "mean": 6.74, "tensor": [[6.91, 0.66, 0], [-0.66, 6.91, 0], [0, 0, 6.39]]}, {"site": "O1", "mean": -2.5, "tensor": [[-1.91, 0.38, 0.55], [0.37, -3.27, -0.92], [0.65, -1.04, -2.32]]}, {"site": "O2", "mean": -2.44, "tensor": [[-2.84, 0.28, -0.69], [0.45, -2.08, 0.66], [-0.62, 0.57, -2.39]]}]}, "ground_state": {"method": "r²SCAN+U", "program": "dft", "energy_above_hull_meV_per_atom": 32, "magnetic_order": "antiferromagnetic"}, "run_times": {"this_property": ["HSE06 single point (20 atoms, 25 k-points, spin-polarised): 40 s on 16 vCPUs (Intel Xeon).", "HSE06 DFPT permittivity and Born charges with their ground state (20 atoms, 25 k-points, further k-points of its own for the field's response, spin-polarised): 3.8 min on 32 vCPUs (Intel Xeon).", "Together these used 2.2 vCPU-hours."]}}